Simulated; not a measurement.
{"series": "XPS lines: Interstitials at interface 1, in a stack of amorphous HfO₂ between Ti₃AlC(001) electrodes, by the element", "what_changes": "the element. The atom with the hole differs too, as each member says", "about": "These values are gathered from the members' own records, and the series may have further members that aren't given here. A pair of members is compared in the methods that have both. The methods disagree on it if two put it in opposite orders, each by more than any stated margin, and it's otherwise too close to tell if one is within that margin. Signs are counted likewise. A percentage is null where the mean size is within the margin. Agreement between methods doesn't show that they're right.", "quantities": [{"quantity": "the change that the defect makes in an atom's Al 2p binding energy, in eV", "methods_and_checks": ["XPS binding energies by ΔSCF in VASP 6.6.1, with plane waves to 420 eV and PAW potentials, in the meta-GGA r²SCAN, the meta-GGA LAK and the GGA PBEsol, each self-consistent. A binding energy is the total energy with one core electron taken from one atom, less the ground state's, with the atoms held. The valence electrons relax about the hole. The hole is spherical and has no spin, and the other core electrons are frozen, so there are no multiplets, spin–orbit splittings, satellites or widths. The structures were relaxed beforehand in our DFT code's r²SCAN. The runs have the one k-point (¼, ¼, 0), 0.2 eV of Gaussian smearing and no spin. The electron goes to the Fermi level, so the cell stays neutral. The hole's periodic images are removed by this study's own model of a Gaussian charge between grounded plates, with the oxide's calculated optical permittivity. The metal's electrons screen the hole, partly on its own atom, whose gain is counted in the bands within about 1 eV of the Fermi level. Holes are made only in the metal and within about 5.5 Å of it, since in so small a cell a further one and its images can pull the oxide's conduction band down to the Fermi level. The defect has the lowest form that a search found near its site, from starts that were built by rule or proposed by learned potentials. It's named as it was built, and its bonds show what it became. Only a few of the added and near atoms have a hole. Most near ones were picked for a bond to an added atom or for the largest change of their potential in our DFT code, so they aren't typical. The Fermi level sets its charge. Its own images are removed by that model too, with the static permittivity and a charge that is fitted to the far atoms' levels. Each binding energy is calculated as a difference from the same line in a gas, and put on an absolute scale by the measured Al 2p at 79.33 eV in Al(C₅H₇O₂)₃ (as given in Schaaf, Lawrence Berkeley Laboratory preprint LBL-4176, 1975, on an old scale that is probably about 0.2 eV low). A shift uses no measured value. Against measurements, this study's HSE06 values (r²SCAN's at metals) were off on average by 0.32 eV (28.4%) in 55 shifts of atoms at interfaces or defects (with the right sign in 50 of the 51 of 0.3 eV or more), 0.33 eV (12.1%) in 16 shifts between layers (with the right sign in 16 of the 16 of 0.3 eV or more) and 0.42 eV (42% of a typical shift of 1 eV) in 38 lines counted from another element's or from a metal's Fermi level. Our marks are 25% with nine right signs in ten for each of the first two groups, and 0.5 eV for the third. By those, the first misses. Without GeO₂'s values, whose miss led us to change Ge's PAW file, the first group was 0.29 eV (26.6%) off, and the first misses. 49 more measured values have no calculated one. A measured peak's assignment to a bonding is itself often inferred, and some were measured on another shell, as Ga's and Ge's 3d. As a test of the frozen core, HSE06's shifts between gas molecules were set against all-electron ΔSCF in PySCF: Al 2p was, on average over 2 shifts, 0.15 eV (12%) off. Each value is one atom's, in one small model, and atoms of one bonding differ by a few tenths of an eV in a glass. The core is frozen but for the hole."], "members": [{"member": "interstitial H, 0.9 Å outside the electrode's outer plane at interface 1: Al91, bonded to the added H, with bonds to four Ti, one H and one O", "r²SCAN": 0.17, "LAK": 0.17, "PBEsol": 0.11}, {"member": "interstitial N, 0.3 Å outside the electrode's outer plane at interface 1: Al93, bonded to the added N, with bonds to five Ti and one N", "r²SCAN": 0.5, "LAK": 0.48, "PBEsol": 0.42}, {"member": "interstitial O, 1.2 Å outside the electrode's outer plane at interface 1: Al89, bonded to the added O, with bonds to six Ti and one O", "note": "With the defect, 6 bonds beyond the defect's own atoms have formed or broken, so the changes include a rearrangement of the stack.", "r²SCAN": 0.65, "LAK": 0.63, "PBEsol": 0.56}], "agreement": {"margin": 0.1, "all methods": {"on_each_member's_sign": {"agree": 3, "disagree": 0}, "on_each_pair's_order": {"agree": 3, "disagree": 0}}, "LAK against r²SCAN": {"on_each_member's_sign": {"agree": 3, "disagree": 0}, "on_each_pair's_order": {"agree": 3, "disagree": 0}, "mean_difference": -0.0133, "mean_absolute_difference_as_percent_of_the_mean_size": 3.0, "mean_absolute_difference_in_changes_between_members_as_percent_of_their_mean_size": 4.2}, "PBEsol against r²SCAN": {"on_each_member's_sign": {"agree": 3, "disagree": 0}, "on_each_pair's_order": {"agree": 3, "disagree": 0}, "mean_difference": -0.0767, "mean_absolute_difference_as_percent_of_the_mean_size": 17.4, "mean_absolute_difference_in_changes_between_members_as_percent_of_their_mean_size": 6.2}}}, {"quantity": "the change that the defect makes in an atom's O 1s binding energy, in eV", "methods_and_checks": ["XPS binding energies by ΔSCF in VASP 6.6.1, with plane waves to 420 eV and PAW potentials, in the meta-GGA r²SCAN, the meta-GGA LAK and the GGA PBEsol, each self-consistent. A binding energy is the total energy with one core electron taken from one atom, less the ground state's, with the atoms held. The valence electrons relax about the hole. The hole is spherical and has no spin, and the other core electrons are frozen, so there are no multiplets, spin–orbit splittings, satellites or widths. The structures were relaxed beforehand in our DFT code's r²SCAN. The runs have the one k-point (¼, ¼, 0), 0.2 eV of Gaussian smearing and no spin. The electron goes to the Fermi level, so the cell stays neutral. The hole's periodic images are removed by this study's own model of a Gaussian charge between grounded plates, with the oxide's calculated optical permittivity. The metal's electrons screen the hole, partly on its own atom, whose gain is counted in the bands within about 1 eV of the Fermi level. Holes are made only in the metal and within about 5.5 Å of it, since in so small a cell a further one and its images can pull the oxide's conduction band down to the Fermi level. The defect has the lowest form that a search found near its site, from starts that were built by rule or proposed by learned potentials. It's named as it was built, and its bonds show what it became. Only a few of the added and near atoms have a hole. Most near ones were picked for a bond to an added atom or for the largest change of their potential in our DFT code, so they aren't typical. The Fermi level sets its charge. Its own images are removed by that model too, with the static permittivity and a charge that is fitted to the far atoms' levels. Each binding energy is calculated as a difference from the same line in a gas, and put on an absolute scale by the measured O 1s at 539.9 eV in H₂O (as given in Huang, J. Chem. Theory Comput., 20, 7990, 2024). A shift uses no measured value. Against measurements, this study's HSE06 values (r²SCAN's at metals) were off on average by 0.32 eV (28.4%) in 55 shifts of atoms at interfaces or defects (with the right sign in 50 of the 51 of 0.3 eV or more), 0.33 eV (12.1%) in 16 shifts between layers (with the right sign in 16 of the 16 of 0.3 eV or more) and 0.42 eV (42% of a typical shift of 1 eV) in 38 lines counted from another element's or from a metal's Fermi level. Our marks are 25% with nine right signs in ten for each of the first two groups, and 0.5 eV for the third. By those, the first misses. Without GeO₂'s values, whose miss led us to change Ge's PAW file, the first group was 0.29 eV (26.6%) off, and the first misses. 49 more measured values have no calculated one. A measured peak's assignment to a bonding is itself often inferred, and some were measured on another shell, as Ga's and Ge's 3d. Of the shifts in the first two groups, O's 12 were 0.50 eV (32.1%) off. As a test of the frozen core, HSE06's shifts between gas molecules were set against all-electron ΔSCF in PySCF: O 1s was, on average over 15 shifts, 0.02 eV (1%) off. Each value is one atom's, in one small model, and atoms of one bonding differ by a few tenths of an eV in a glass. The core is frozen but for the hole."], "members": [{"member": "interstitial H, 0.9 Å outside the electrode's outer plane at interface 1: O185, 2.4 Å from the defect's centre, with bonds to two Hf and one Ti", "r²SCAN": -0.18, "LAK": -0.19, "PBEsol": -0.15}, {"member": "interstitial N, 0.3 Å outside the electrode's outer plane at interface 1: O254, 2.8 Å from the defect's centre, with bonds to three Hf and one Ti", "r²SCAN": -0.22, "LAK": -0.21, "PBEsol": -0.23}, {"member": "interstitial O, 1.2 Å outside the electrode's outer plane at interface 1: O117, 3.9 Å from the defect's centre, with bonds to four Hf", "note": "With the defect, 6 bonds beyond the defect's own atoms have formed or broken, so the changes include a rearrangement of the stack.", "r²SCAN": 0.48, "LAK": 0.48, "PBEsol": 0.45}], "agreement": {"margin": 0.1, "all methods": {"on_each_member's_sign": {"agree": 3, "disagree": 0}, "on_each_pair's_order": {"agree": 2, "disagree": 0, "too_close_to_tell": 1}}, "LAK against r²SCAN": {"on_each_member's_sign": {"agree": 3, "disagree": 0}, "on_each_pair's_order": {"agree": 2, "disagree": 0, "too_close_to_tell": 1}, "mean_difference": 0.0, "mean_absolute_difference_as_percent_of_the_mean_size": 2.3, "mean_absolute_difference_in_changes_between_members_as_percent_of_their_mean_size": 2.9}, "PBEsol against r²SCAN": {"on_each_member's_sign": {"agree": 3, "disagree": 0}, "on_each_pair's_order": {"agree": 2, "disagree": 0, "too_close_to_tell": 1}, "mean_difference": -0.00333, "mean_absolute_difference_as_percent_of_the_mean_size": 8.0, "mean_absolute_difference_in_changes_between_members_as_percent_of_their_mean_size": 8.6}}}, {"quantity": "the change that the defect makes in an atom's Ti 2p binding energy, in eV", "methods_and_checks": ["XPS binding energies by ΔSCF in VASP 6.6.1, with plane waves to 420 eV and PAW potentials, in the meta-GGA r²SCAN, the meta-GGA LAK and the GGA PBEsol, each self-consistent. A binding energy is the total energy with one core electron taken from one atom, less the ground state's, with the atoms held. The valence electrons relax about the hole. The hole is spherical and has no spin, and the other core electrons are frozen, so there are no multiplets, spin–orbit splittings, satellites or widths. The structures were relaxed beforehand in our DFT code's r²SCAN. The runs have the one k-point (¼, ¼, 0), 0.2 eV of Gaussian smearing and no spin. The electron goes to the Fermi level, so the cell stays neutral. The hole's periodic images are removed by this study's own model of a Gaussian charge between grounded plates, with the oxide's calculated optical permittivity. The metal's electrons screen the hole, partly on its own atom, whose gain is counted in the bands within about 1 eV of the Fermi level. Holes are made only in the metal and within about 5.5 Å of it, since in so small a cell a further one and its images can pull the oxide's conduction band down to the Fermi level. The defect has the lowest form that a search found near its site, from starts that were built by rule or proposed by learned potentials. It's named as it was built, and its bonds show what it became. Only a few of the added and near atoms have a hole. Most near ones were picked for a bond to an added atom or for the largest change of their potential in our DFT code, so they aren't typical. The Fermi level sets its charge. Its own images are removed by that model too, with the static permittivity and a charge that is fitted to the far atoms' levels. Each binding energy is calculated as a difference from the same line in a gas, and put on an absolute scale by the measured Ti 2p₃/₂ at 465.4 eV in TiCl₄ (as given in Kahk, Faraday Discuss., 236, 364, 2022). A shift uses no measured value. Against measurements, this study's HSE06 values (r²SCAN's at metals) were off on average by 0.32 eV (28.4%) in 55 shifts of atoms at interfaces or defects (with the right sign in 50 of the 51 of 0.3 eV or more), 0.33 eV (12.1%) in 16 shifts between layers (with the right sign in 16 of the 16 of 0.3 eV or more) and 0.42 eV (42% of a typical shift of 1 eV) in 38 lines counted from another element's or from a metal's Fermi level. Our marks are 25% with nine right signs in ten for each of the first two groups, and 0.5 eV for the third. By those, the first misses. Without GeO₂'s values, whose miss led us to change Ge's PAW file, the first group was 0.29 eV (26.6%) off, and the first misses. 49 more measured values have no calculated one. A measured peak's assignment to a bonding is itself often inferred, and some were measured on another shell, as Ga's and Ge's 3d. As a test of the frozen core, HSE06's shifts between gas molecules were set against all-electron ΔSCF in PySCF: Ti 2p was, in one shift, 0.29 eV (7%) too large. Each value is one atom's, in one small model, and atoms of one bonding differ by a few tenths of an eV in a glass. The core is frozen but for the hole."], "members": [{"member": "interstitial H, 0.9 Å outside the electrode's outer plane at interface 1: Ti84, bonded to the added H, with bonds to three Al, one C, one H and one O", "r²SCAN": -0.05, "LAK": -0.06, "PBEsol": -0.04}, {"member": "interstitial H, 0.9 Å outside the electrode's outer plane at interface 1: Ti90, bonded to the added H, with bonds to three Al, one C, one H and one O", "r²SCAN": 0.15, "LAK": 0.16, "PBEsol": 0.13}, {"member": "interstitial N, 0.3 Å outside the electrode's outer plane at interface 1: Ti81, bonded to the added N, with bonds to two Al, one C, one N and one O", "r²SCAN": 0.25, "LAK": 0.25, "PBEsol": 0.22}, {"member": "interstitial O, 1.2 Å outside the electrode's outer plane at interface 1: Ti90, bonded to the added O, with bonds to two Al, two O and one C", "note": "With the defect, 6 bonds beyond the defect's own atoms have formed or broken, so the changes include a rearrangement of the stack.", "r²SCAN": 0.32, "LAK": 0.31, "PBEsol": 0.31}], "agreement": {"margin": 0.1, "all methods": {"on_each_member's_sign": {"agree": 3, "disagree": 0, "too_close_to_tell": 1}, "on_each_pair's_order": {"agree": 4, "disagree": 0, "too_close_to_tell": 2}}, "LAK against r²SCAN": {"on_each_member's_sign": {"agree": 3, "disagree": 0, "too_close_to_tell": 1}, "on_each_pair's_order": {"agree": 4, "disagree": 0, "too_close_to_tell": 2}, "mean_difference": -0.0025, "mean_absolute_difference_as_percent_of_the_mean_size": 3.9, "mean_absolute_difference_in_changes_between_members_as_percent_of_their_mean_size": 5.8}, "PBEsol against r²SCAN": {"on_each_member's_sign": {"agree": 3, "disagree": 0, "too_close_to_tell": 1}, "on_each_pair's_order": {"agree": 4, "disagree": 0, "too_close_to_tell": 2}, "mean_difference": -0.0125, "mean_absolute_difference_as_percent_of_the_mean_size": 9.1, "mean_absolute_difference_in_changes_between_members_as_percent_of_their_mean_size": 10.7}}}]}